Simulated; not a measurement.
{"formula": "CdMn3Br8", "space_group": "R-3m", "property": "magnetic ground state among collinear orders", "method": {"name": "r²SCAN+U+rVV10 (U = 1.7 eV on Mn)", "program": "dft", "known_error": "On oxides and halides with a U in our tests, it told rightly whether a magnet has a net moment or is an antiferromagnet in 158 of 184, missed measured ordered moments by 0.3 μB on average, and gave an order to 10 of 11 that really have none. Its competing phases and elements may have used any of our builds. Put on one zero, their energies agreed within 0.13 meV per atom in nine of ten, but about one magnetic run in fifty ended in another state."}, "notes": ["The moments are spins alone, and a site's is that within a sphere whose radius is about 0.4 of its atom's shortest bond.", "A label such as Br1 counts that element's sites, in the structure's order.", "In our tests on five chlorides and bromides, the gap in r²SCAN with a U was up to 1.5 eV too narrow."], "caution": "Some of these results are doubtful; see the notes after them.", "structure": {"cell": {"a": 7.788, "c": 18.819}, "sites": [["Cd", "3a", 0, 0, 0], ["Mn", "9e", 0.5, 0, 0], ["Br", "6c", 0, 0, 0.253], ["Br", "18h", 0.1628, 0.8372, 0.5851]], "relaxed_in": "r²SCAN+U+rVV10 (U = 1.7 eV on Mn)", "starting_structure": "a calculated one from the Alexandria database"}, "values": {"magnetic_order": "antiferromagnetic", "kind_of_order_is_decided_in_this_method": true, "net_moment_μB_per_formula_unit": 0.0, "site_moments_μB": {"Mn": [4.57, -4.57], "Br1": [0.06, -0.06], "Br2": [0.04, -0.04]}, "list_of_orders": [{"order": "the ground state's order (spins opposed in none of the Mn–Mn pairs at 3.89 Å, all at 6.66 Å and none at 6.74 Å)", "energy_meV_per_magnetic_atom": -0.9}, {"order": "parallel spins", "energy_meV_per_magnetic_atom": 0}, {"order": "spins opposed in 2/3 of the Mn–Mn pairs at 3.89 Å, 1/3 at 6.66 Å and 1/3 at 6.74 Å", "energy_meV_per_magnetic_atom": 0.7}, {"order": "spins opposed in 2/3 of the Mn–Mn pairs at 3.89 Å, 2/3 at 6.66 Å and 1/3 at 6.74 Å", "energy_meV_per_magnetic_atom": 1.0}]}, "ground_state": {"method": "r²SCAN+U+rVV10", "program": "dft", "energy_above_hull_meV_per_atom": 3}, "notes_on_the_results": {"notes": ["By their coarse meshes of k-points, the list's energies can be several meV off.", "Spins are parallel out to 3.89 Å, and opposed in all of the Mn–Mn pairs at 6.66 Å and in none at 6.74 Å. The spins form alternating (001) layers, 6.3 Å apart.", "This is the lowest state found from 11 collinear starts. The list's distances and energies, per Mn, are from rougher runs with fewer k-points, on the structure relaxed from parallel spins. With the full k-points, and relaxed only where that promised a gain, this state lies 0.9 meV per Mn below parallel spins. Relaxing this order promised next to no gain, so its structure is the one to which the parallel start relaxed. The list leaves out further states, from +1.3 up."]}}